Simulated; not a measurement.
{"material": "amorphous Hf₀.₇Mg₀.₃O₁.₇ on monolayer WSe₂", "family": "amorphous insulators on monolayer channels", "design": {"channel": "WSe2", "host": "Hf", "guest": "Mg", "share": 0.3, "nitrogen": 0}, "what": "one periodic stack of amorphous Hf₀.₇Mg₀.₃O₁.₇ and monolayer WSe₂, with two interfaces", "formula": "Hf33Mg14W12H8O84Se24", "method": "A stack is periodic, with one perfect trigonal prismatic sheet of 12 formula units between the two faces of a film of the insulator. The film was melted and quenched alone by the learned potential PET-MAD, with every mass set to 25 u, and four hydrogens on each face, which extra anions balance (two H₂O in an oxide). Restraints kept it within 21 Å, the anions apart, and each hydrogen on an anion near its face. That potential, with D3's dispersion, laid the sheet on the film and set the stack's height. Then r²SCAN+rVV10 relaxed its atoms for up to about eight steps at Γ, and r²SCAN at one other k-point lined up the sheet and the film's middle by the potentials at their atoms. The insulator's edges are medians over 6 cells of the glass alone, which PET-MAD quenched and r²SCAN relaxed. They are from PBE0 with 1/ε∞ of exact exchange, in one snapshot of PET-MAD's zero-point and 300 K vibrations. The sheet is cut from the 2H crystal, as r²SCAN+rVV10 relaxes that. Its edges are the free sheet's in HSE06, each moved as spin–orbit coupling moves r²SCAN's. The code is our DFT code, but for the crystal, the spin–orbit shifts and the glass's ε∞, which are VASP's.", "check_against_measurements": {"summary": "This method failed its check, against 20 barriers for holes by photoemission on MoS₂ and WS₂ of one or more layers. A change of insulator was 1.31 eV off (root mean square), where 0.5 was allowed and predicting no change gives 1.28. The values were 1.0 eV off, and the worst, one each of TiO₂ and ZnO, 2.5 eV. Three changes of channel on silica were 0.95 eV off, against 0.57. Six conduction edges by internal photoemission were from 0.4 eV too low to 1.4 eV too high. These figures are from before hydrogen was tethered to the anions in the melt. The channel's gap, which the barrier for electrons subtracts, is unchecked, as are the density, the permittivity and the bonds.", "properties": {}}, "caveats": ["The barriers rest on the dipoles of the film's faces, which the potential and the assumed amount of hydrogen set, and the standard errors leave that out. The potential feels no long-range field, and nothing keeps a film unpolarised. So a stack's barriers are for the film's middle, between faces whose own can differ by 2 eV. An insulator that is grown on a sheet may meet it quite differently, and its screening of the sheet's gap isn't included.", "A stack has a gap if r²SCAN gives it over 0.3 eV at its one k-point. The others are averaged in, and the mean is unsound if they are the majority.", "By our own rule, a cell is partly crystallised if its cations' strongest Bragg peak is over half a perfect crystal's. Glassy ones have 0.15 to 0.4 of it, and some lie between.", "The hybrid's gaps of these glasses can miss those of real films by about 2 eV either way. Silica's is 9.9 eV against a measured 8.9 (Afanas'ev and Stesmans, 2000).", "The quick quench leaves defects in some films, such as molecules of water, or silicon with under four anions."], "this_stack": {"electron_barrier_ev": 1.942, "hole_barrier_ev": 2.382, "r2scan_gap_at_one_k_point_ev": 2.278}, "mean_of_all_stacks": {"electron_barrier_ev": 1.982, "hole_barrier_ev": 2.342, "percent_with_a_gap": 100.0}, "partly_crystallised": false, "strongest_bragg_peak_of_the_cations": 0.44, "closest_pair_across_without_hydrogen": {"atoms": "Se–O", "angstrom": 2.95}, "hydrogens_on_no_anion": 0, "oxygens_with_two_or_more_hydrogens": 0, "quench_ps": 13.8, "structure_from_learned_potential": {"lattice_angstrom": [[11.424, 0.0, 0.0], [-5.712, 9.894, 0.0], [0.0, 0.0, 25.474]], "sites_fractional": [["W", 0.1549, 0.6605, 0.0656], ["Se", 0.8232, 0.328, 0.0003], ["Se", 0.8205, 0.3273, 0.131], ["W", 0.3215, 0.9936, 0.0654], ["Se", 0.9889, 0.6604, 0.9997], ["Se", 0.9886, 0.6607, 0.1308], ["W", 0.1556, 0.1601, 0.067], ["Se", 0.8218, 0.8275, 0.0003], ["Se", 0.8229, 0.8262, 0.1303], ["W", 0.3213, 0.4942, 0.0665], ["Se", 0.9866, 0.159, 0.0033], ["Se", 0.9872, 0.1599, 0.1317], ["W", 0.488, 0.8277, 0.0653], ["Se", 0.1552, 0.4933, 0.0009], ["Se", 0.155, 0.4949, 0.1317], ["W", 0.4887, 0.3274, 0.0659], ["Se", 0.1555, 0.9953, 0.0003], ["Se", 0.1551, 0.9925, 0.1313], ["W", 0.6553, 0.6601, 0.0654], ["Se", 0.321, 0.3278, 0.0017], ["Se", 0.3225, 0.3277, 0.1318], ["W", 0.8197, 0.9923, 0.0665], ["Se", 0.4877, 0.6596, 0.0006], ["Se", 0.4897, 0.6622, 0.1307], ["W", 0.6545, 0.1612, 0.0649], ["Se", 0.3214, 0.8267, 0.9998], ["Se", 0.3219, 0.8275, 0.1307], ["W", 0.8222, 0.4945, 0.0654], ["Se", 0.4877, 0.161, 0.9999], ["Se", 0.4882, 0.1601, 0.1307], ["W", 0.9895, 0.827, 0.0651], ["Se", 0.6549, 0.4936, 0.0002], ["Se", 0.6557, 0.4942, 0.1309], ["W", 0.9886, 0.3286, 0.0666], ["Se", 0.6554, 0.9937, 0.0002], ["Se", 0.6534, 0.9951, 0.1302], ["O", 0.0245, 0.957, 0.3026], ["Hf", 0.6897, 0.082, 0.3456], ["O", 0.366, 0.4976, 0.5703], ["O", 0.0632, 0.421, 0.6772], ["O", 0.6698, 0.8806, 0.3492], ["Hf", 0.3626, 0.9646, 0.7378], ["Hf", 0.8282, 0.4357, 0.3745], ["O", 0.8995, 0.3728, 0.7507], ["O", 0.9255, 0.6269, 0.4058], ["Hf", 0.0184, 0.2637, 0.3486], ["O", 0.496, 0.9597, 0.3177], ["Hf", 0.769, 0.1547, 0.5986], ["O", 0.7889, 0.7358, 0.29], ["O", 0.3325, 0.5601, 0.8654], ["O", 0.5874, 0.4732, 0.5847], ["O", 0.8655, 0.1184, 0.2972], ["O", 0.0997, 0.274, 0.8976], ["Hf", 0.9638, 0.363, 0.5029], ["Mg", 0.3972, 0.7042, 0.818], ["Hf", 0.8406, 0.4469, 0.8121], ["Hf", 0.1756, 0.4303, 0.6123], ["O", 0.8424, 0.1234, 0.6681], ["O", 0.6396, 0.2199, 0.6217], ["O", 0.8554, 0.0095, 0.8737], ["O", 0.3492, 0.3, 0.3823], ["O", 0.9605, 0.6093, 0.8511], ["Hf", 0.6383, 0.235, 0.4665], ["O", 0.0669, 0.1361, 0.6948], ["Mg", 0.567, 0.6329, 0.61], ["O", 0.7797, 0.6885, 0.5104], ["O", 0.2509, 0.0163, 0.6904], ["O", 0.9508, 0.946, 0.4937], ["O", 0.4037, 0.2108, 0.6001], ["O", 0.845, 0.3525, 0.443], ["O", 0.4782, 0.7205, 0.6529], ["Hf", 0.5049, 0.9032, 0.4615], ["O", 0.5863, 0.8579, 0.8045], ["Mg", 0.6468, 0.5518, 0.3049], ["O", 0.3814, 0.4333, 0.4736], ["O", 0.7018, 0.911, 0.466], ["Mg", 0.8972, 0.0215, 0.431], ["O", 0.018, 0.7266, 0.585], ["O", 0.7581, 0.796, 0.6118], ["O", 0.1015, 0.7082, 0.6907], ["O", 0.0706, 0.1321, 0.3905], ["Hf", 0.7559, 0.8416, 0.5326], ["Mg", 0.4672, 0.7866, 0.3515], ["O", 0.3674, 0.8437, 0.4042], ["O", 0.5523, 0.5613, 0.3706], ["Hf", 0.529, 0.8193, 0.7224], ["O", 0.443, 0.2954, 0.6955], ["O", 0.1657, 0.5249, 0.497], ["O", 0.9894, 0.4266, 0.3421], ["Hf", 0.3708, 0.596, 0.4987], ["Mg", 0.9418, 0.7705, 0.4614], ["Hf", 0.0658, 0.1076, 0.5384], ["Hf", 0.1324, 0.6863, 0.5331], ["O", 0.8675, 0.3186, 0.8626], ["O", 0.2229, 0.6227, 0.5969], ["Hf", 0.9369, 0.7355, 0.3409], ["Hf", 0.2606, 0.3767, 0.8482], ["O", 0.0423, 0.2321, 0.4889], ["Mg", 0.9489, 0.2055, 0.8481], ["O", 0.2756, 0.3859, 0.6734], ["O", 0.3557, 0.7769, 0.5157], ["Hf", 0.4299, 0.4683, 0.7213], ["O", 0.464, 0.0523, 0.4986], ["Hf", 0.4574, 0.2625, 0.8261], ["O", 0.5441, 0.7341, 0.546], ["O", 0.8665, 0.8252, 0.3939], ["O", 0.8089, 0.491, 0.6402], ["Hf", 0.3495, 0.461, 0.3393], ["O", 0.113, 0.3207, 0.793], ["Hf", 0.7931, 0.7013, 0.725], ["Hf", 0.4209, 0.8011, 0.5944], ["O", 0.3484, 0.2723, 0.8814], ["O", 0.2447, 0.1594, 0.5009], ["Mg", 0.1602, 0.5936, 0.3534], ["O", 0.4667, 0.4589, 0.2741], ["Hf", 0.8127, 0.9178, 0.2943], ["O", 0.8671, 0.1098, 0.7803], ["O", 0.257, 0.022, 0.3949], ["O", 0.9499, 0.8369, 0.6859], ["Hf", 0.2166, 0.137, 0.3419], ["Mg", 0.8269, 0.586, 0.5651], ["O", 0.7224, 0.2628, 0.317], ["Mg", 0.2738, 0.0077, 0.4708], ["Hf", 0.5976, 0.3623, 0.6421], ["O", 0.8553, 0.1509, 0.3941], ["O", 0.7593, 0.2196, 0.5248], ["O", 0.8464, 0.5641, 0.746], ["O", 0.9451, 0.5257, 0.5256], ["O", 0.6371, 0.3454, 0.4021], ["O", 0.0823, 0.0083, 0.6109], ["Hf", 0.12, 0.8518, 0.6413], ["Hf", 0.9558, 0.52, 0.6907], ["O", 0.132, 0.7563, 0.3303], ["O", 0.1987, 0.2602, 0.5888], ["O", 0.6044, 0.0788, 0.4164], ["O", 0.3301, 0.6219, 0.3234], ["O", 0.1304, 0.8206, 0.4855], ["O", 0.3046, 0.8933, 0.603], ["O", 0.9832, 0.3227, 0.5818], ["Mg", 0.6616, 0.747, 0.4073], ["Hf", 0.9915, 0.2521, 0.7282], ["Mg", 0.4668, 0.0785, 0.5799], ["Hf", 0.2457, 0.1833, 0.6569], ["O", 0.5872, 0.9833, 0.584], ["Hf", 0.4005, 0.3392, 0.5421], ["Hf", 0.3111, 0.9292, 0.3414], ["O", 0.4429, 0.628, 0.7549], ["O", 0.1871, 0.2846, 0.304], ["O", 0.8696, 0.0372, 0.5753], ["O", 0.8123, 0.5439, 0.3154], ["Hf", 0.7757, 0.9184, 0.8026], ["O", 0.6512, 0.3797, 0.8298], ["O", 0.1881, 0.4152, 0.3901], ["O", 0.6149, 0.5621, 0.6875], ["O", 0.7087, 0.894, 0.2309], ["Mg", 0.5141, 0.4079, 0.4245], ["O", 0.409, 0.0856, 0.7975], ["O", 0.5135, 0.9788, 0.6977], ["O", 0.2937, 0.0566, 0.2934], ["O", 0.5378, 0.3251, 0.4955], ["O", 0.4767, 0.7088, 0.436], ["O", 0.7353, 0.8639, 0.7175], ["Mg", 0.2065, 0.284, 0.4403], ["O", 0.3867, 0.3673, 0.7884], ["O", 0.8124, 0.7663, 0.7973], ["O", 0.3482, 0.7976, 0.7642], ["Hf", 0.8913, 0.9708, 0.652], ["H", 0.6554, 0.8061, 0.2153], ["H", 0.0718, 0.9569, 0.271], ["H", 0.4256, 0.4067, 0.2432], ["H", 0.7715, 0.2924, 0.2845], ["H", 0.862, 0.3343, 0.8996], ["H", 0.1082, 0.2172, 0.9234], ["H", 0.8532, 0.9702, 0.9074], ["H", 0.9593, 0.6924, 0.8434]]}, "structure_after_r2scan": {"lattice_angstrom": [[11.424, 0.0, 0.0], [-5.712, 9.894, 0.0], [0.0, 0.0, 25.474]], "sites_fractional": [["W", 0.1593, 0.6826, 0.0749], ["Se", 0.8268, 0.3506, 0.0093], ["Se", 0.8253, 0.3499, 0.1404], ["W", 0.3262, 0.0167, 0.0749], ["Se", 0.9931, 0.6828, 0.009], ["Se", 0.9929, 0.6833, 0.1404], ["W", 0.1593, 0.1826, 0.0754], ["Se", 0.8261, 0.8501, 0.0092], ["Se", 0.828, 0.8493, 0.14], ["W", 0.3251, 0.5158, 0.0749], ["Se", 0.9911, 0.1821, 0.011], ["Se", 0.9918, 0.1824, 0.1411], ["W", 0.4929, 0.8506, 0.0749], ["Se", 0.1591, 0.5158, 0.0092], ["Se", 0.1594, 0.5166, 0.141], ["W", 0.4928, 0.3498, 0.0748], ["Se", 0.16, 0.0173, 0.0092], ["Se", 0.1594, 0.0157, 0.1407], ["W", 0.6597, 0.6828, 0.0748], ["Se", 0.3255, 0.3495, 0.0094], ["Se", 0.3261, 0.3496, 0.1406], ["W", 0.8245, 0.0155, 0.0755], ["Se", 0.4924, 0.683, 0.0095], ["Se", 0.4921, 0.6825, 0.1399], ["W", 0.6589, 0.1835, 0.0744], ["Se", 0.3259, 0.8497, 0.0093], ["Se", 0.326, 0.8499, 0.1406], ["W", 0.826, 0.517, 0.0747], ["Se", 0.4922, 0.1833, 0.0089], ["Se", 0.4928, 0.1833, 0.1405], ["W", 0.9937, 0.8498, 0.0744], ["Se", 0.6593, 0.5164, 0.009], ["Se", 0.6595, 0.5165, 0.1405], ["W", 0.993, 0.3505, 0.0754], ["Se", 0.6592, 0.0164, 0.0091], ["Se", 0.6586, 0.0184, 0.1403], ["O", 0.0214, 0.9509, 0.3017], ["Hf", 0.6867, 0.0744, 0.3454], ["O", 0.3781, 0.491, 0.5695], ["O", 0.0752, 0.432, 0.6715], ["O", 0.6699, 0.875, 0.3496], ["Hf", 0.3125, 0.8941, 0.7273], ["Hf", 0.8296, 0.4305, 0.3725], ["O", 0.908, 0.3833, 0.7401], ["O", 0.9295, 0.622, 0.4044], ["Hf", 0.0159, 0.2551, 0.347], ["O", 0.4924, 0.9503, 0.3202], ["Hf", 0.7662, 0.1525, 0.5969], ["O", 0.7871, 0.7313, 0.2892], ["O", 0.3562, 0.5447, 0.8642], ["O", 0.5967, 0.4612, 0.5826], ["O", 0.8629, 0.1111, 0.2954], ["O", 0.1027, 0.2696, 0.894], ["Hf", 0.9638, 0.3636, 0.5027], ["Mg", 0.4271, 0.6975, 0.8214], ["Hf", 0.8217, 0.4375, 0.7982], ["Hf", 0.1789, 0.4274, 0.606], ["O", 0.8417, 0.1257, 0.666], ["O", 0.6243, 0.1966, 0.6236], ["O", 0.8586, 0.0211, 0.8712], ["O", 0.3484, 0.2939, 0.3805], ["O", 0.8811, 0.584, 0.8494], ["Hf", 0.639, 0.2318, 0.4643], ["O", 0.0672, 0.1359, 0.6911], ["Mg", 0.5794, 0.6229, 0.6067], ["O", 0.7894, 0.6844, 0.5149], ["O", 0.2551, 0.0152, 0.6802], ["O", 0.952, 0.9415, 0.4919], ["O", 0.4019, 0.2066, 0.5986], ["O", 0.847, 0.347, 0.4409], ["O", 0.4847, 0.689, 0.6563], ["Hf", 0.5059, 0.9009, 0.4643], ["O", 0.6007, 0.8671, 0.8032], ["Mg", 0.6452, 0.5466, 0.3031], ["O", 0.383, 0.4306, 0.4715], ["O", 0.7024, 0.9043, 0.4665], ["Mg", 0.8945, 0.0093, 0.4278], ["O", 0.0175, 0.6739, 0.6041], ["O", 0.7629, 0.7952, 0.6121], ["O", 0.1339, 0.742, 0.6974], ["O", 0.0697, 0.1258, 0.3894], ["Hf", 0.7611, 0.8388, 0.5326], ["Mg", 0.4633, 0.7781, 0.3561], ["O", 0.3658, 0.8425, 0.4077], ["O", 0.5505, 0.5563, 0.3692], ["Hf", 0.5343, 0.8069, 0.7227], ["O", 0.4412, 0.2895, 0.6968], ["O", 0.1738, 0.5135, 0.5104], ["O", 0.987, 0.418, 0.3382], ["Hf", 0.3806, 0.5948, 0.5007], ["Mg", 0.9441, 0.7592, 0.4628], ["Hf", 0.0635, 0.1083, 0.5342], ["Hf", 0.148, 0.6872, 0.5398], ["O", 0.8678, 0.3311, 0.8536], ["O", 0.2422, 0.6271, 0.6027], ["Hf", 0.9357, 0.7315, 0.3401], ["Hf", 0.265, 0.3621, 0.843], ["O", 0.0421, 0.2335, 0.4859], ["Mg", 0.9521, 0.2181, 0.8443], ["O", 0.2763, 0.3846, 0.6675], ["O", 0.3618, 0.7711, 0.5188], ["Hf", 0.4374, 0.4789, 0.7118], ["O", 0.4631, 0.0506, 0.4976], ["Hf", 0.4297, 0.2333, 0.7907], ["O", 0.5502, 0.7282, 0.5476], ["O", 0.8642, 0.8158, 0.3944], ["O", 0.8064, 0.4616, 0.6385], ["Hf", 0.3469, 0.4548, 0.338], ["O", 0.1102, 0.3255, 0.7908], ["Hf", 0.7959, 0.7059, 0.7224], ["Hf", 0.4313, 0.7976, 0.6023], ["O", 0.354, 0.2485, 0.8571], ["O", 0.2439, 0.1562, 0.4983], ["Mg", 0.1554, 0.586, 0.3477], ["O", 0.4647, 0.4574, 0.2725], ["Hf", 0.8041, 0.91, 0.2917], ["O", 0.8707, 0.1191, 0.776], ["O", 0.2464, 0.0094, 0.395], ["O", 0.9541, 0.8393, 0.6832], ["Hf", 0.2139, 0.129, 0.3407], ["Mg", 0.8262, 0.5655, 0.5647], ["O", 0.7216, 0.2551, 0.3157], ["Mg", 0.2703, 0.0009, 0.4713], ["Hf", 0.5988, 0.3509, 0.6421], ["O", 0.8542, 0.1419, 0.3926], ["O", 0.7588, 0.232, 0.526], ["O", 0.8692, 0.5826, 0.7376], ["O", 0.9574, 0.5339, 0.5215], ["O", 0.6379, 0.3396, 0.3995], ["O", 0.0774, 0.0035, 0.6051], ["Hf", 0.1175, 0.8601, 0.6353], ["Hf", 0.9766, 0.5404, 0.6811], ["O", 0.1299, 0.749, 0.3283], ["O", 0.1974, 0.2554, 0.585], ["O", 0.6077, 0.0729, 0.4172], ["O", 0.3298, 0.6177, 0.3227], ["O", 0.1285, 0.8183, 0.4955], ["O", 0.287, 0.8779, 0.5938], ["O", 0.9796, 0.3154, 0.5803], ["Mg", 0.6607, 0.741, 0.4064], ["Hf", 0.9973, 0.2624, 0.7247], ["Mg", 0.4578, 0.0658, 0.5782], ["Hf", 0.2462, 0.1824, 0.6536], ["O", 0.5896, 0.9767, 0.5784], ["Hf", 0.403, 0.3326, 0.5391], ["Hf", 0.3075, 0.9205, 0.3422], ["O", 0.4893, 0.6325, 0.7588], ["O", 0.1853, 0.2784, 0.3027], ["O", 0.8676, 0.0351, 0.5732], ["O", 0.8118, 0.5401, 0.3145], ["Hf", 0.789, 0.9299, 0.8001], ["O", 0.6268, 0.3403, 0.7918], ["O", 0.1851, 0.4098, 0.389], ["O", 0.6281, 0.5497, 0.6836], ["O", 0.6799, 0.8802, 0.2347], ["Mg", 0.5138, 0.4022, 0.4216], ["O", 0.3645, 0.0407, 0.7783], ["O", 0.4562, 0.9022, 0.677], ["O", 0.2939, 0.0485, 0.2939], ["O", 0.5385, 0.3223, 0.4919], ["O", 0.4778, 0.7062, 0.4358], ["O", 0.7443, 0.8719, 0.7147], ["Mg", 0.2068, 0.2806, 0.4382], ["O", 0.3571, 0.3608, 0.7729], ["O", 0.8183, 0.7722, 0.7945], ["O", 0.362, 0.7739, 0.7655], ["Hf", 0.8927, 0.975, 0.6504], ["H", 0.6106, 0.792, 0.2234], ["H", 0.0672, 0.9484, 0.27], ["H", 0.4234, 0.4072, 0.2411], ["H", 0.7733, 0.2835, 0.2836], ["H", 0.876, 0.3696, 0.888], ["H", 0.0959, 0.2148, 0.9236], ["H", 0.8562, 0.9862, 0.9057], ["H", 0.8722, 0.6628, 0.8435]]}, "definitions": "The barrier for holes is the channel's valence edge less the insulator's, and that for electrons is the insulator's conduction edge less the channel's. By our own rule, the glass's valence edge passes over one filled level for every 20 anions, which in oxides usually puts it 0.2 to 0.7 eV under the highest, and with nitrogen can put it further. Its conduction edge passes over up to as many empty levels that are spread over fewer than ten atoms.", "run_times": ["r²SCAN and HSE06 on the channel in our DFT code, 2 runs (3 to 12 atoms): 24 to 45 s each on 16 vCPUs (AMD EPYC, Intel Xeon).", "melt, quench and vibrations of the glass with PET-MAD, 6 runs (108 atoms): 838 to 2,374 s each on 4 vCPUs (AMD EPYC, Intel Xeon).", "r²SCAN relaxation of the glass in our DFT code, 6 runs (108 atoms): 96 to 877 s each on 16 vCPUs (AMD EPYC).", "levels of the glass in our DFT code, once with HSE06 and twice with dielectric-dependent PBE0, 6 runs (108 atoms): 447 to 866 s each on 16 vCPUs (AMD EPYC).", "melt and quench of the film with PET-MAD, 16 runs (139 atoms): 1,595 to 2,445 s each on 4 vCPUs (AMD EPYC).", "relaxation of the sheet on the film with PET-MAD and D3, 16 runs (175 atoms): 423 to 785 s each on 4 vCPUs (AMD EPYC).", "r²SCAN+rVV10 relaxation of the stack in our DFT code, 16 runs (175 atoms): 116 to 274 s each on 16 vCPUs (AMD EPYC, Intel Xeon)."]}